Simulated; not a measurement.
{"series": "A film of a tetragonal (P4mm) perovskite-type crystal (001), 17 cation planes thick, ending in BO₂, at −1% strain, between Pt(001) electrodes", "what_changes": "the film", "about": "These values are gathered from the members' own records, and the series may have further members that aren't given here. A pair of members is compared in the methods that have both. The methods disagree on it if two put it in opposite orders, each by more than any stated margin, and it's otherwise too close to tell if one is within that margin. Signs are counted likewise. A percentage is null where the mean size is within the margin. Agreement between methods doesn't show that they're right.", "quantities": [{"quantity": "the electron barrier at the top electrode, with the polarisation pointing towards it, with HSE06's band edges, in eV", "methods_and_checks": ["Each is a shorted, periodic stack at 0 K, relaxed in r²SCAN+rVV10 in VASP from one domain, with interfaces that the learned potential PET-MAD proposed. The other methods are single points on that structure. The electrodes are strained onto the film, by amounts and in cells that can differ between members. An alloy is one ordered arrangement. A stack with an electrode of pure Fe, Co or Ni has collinear spin, and any other has no spin, even if it's magnetic. A barrier is the distance from the Fermi level to the film's band edge, extrapolated to its outermost cations along the straight line of the electrostatic potential at its middle's atoms, whose slope is the field. In a polar (001) fluorite that line is fitted with a tail from each face, which falls to 31% a plane, so its field is the one that the middle would have without the faces' distortions. The values with HSE06's edges are r²SCAN+rVV10's, moved by HSE06's shift of the edge in the film's bulk, so for one bulk their changes are r²SCAN+rVV10's own. These ideal interfaces miss our marks against measured ones, which are rough, oxidised and full of defects. Our 52 barriers with HSE06's edges are a mean of 0.6 eV (28%) off, counting three that we couldn't calculate as wholly wrong, and their changes between electrodes 0.47 eV (94%), with 71% of signs right. In GaN the Fermi level always came out too near the valence band, by up to 1.2 eV. In our own tests, HSE06 in the whole stack differed from its edges alone by a mean of 0.15 eV, and by up to 0.7 (25%). An electrode twice as thick moved two stacks' barriers by up to 0.07 eV (3%), and Quantum ESPRESSO matched VASP's PBEsol barriers to a mean of 0.01 eV (under 1%). Faces of nearly the same energy can have very different barriers, and the search can miss a lower one. Between HfO₂, Hf₀.₅Zr₀.₅O₂ and ZrO₂ on one electrode, beyond the usual shift between those films, 30% of the barriers differed by over 0.25 eV (14% of their mean), and the worst by 2.5 eV, which can reverse the change on switching. So such a difference may come from the face that was found, and not from the film or electrode."]}, {"quantity": "the electron barrier at the top electrode, with the polarisation pointing towards it, in eV", "methods_and_checks": ["Each is a shorted, periodic stack at 0 K, relaxed in r²SCAN+rVV10 in VASP from one domain, with interfaces that the learned potential PET-MAD proposed. The other methods are single points on that structure. The electrodes are strained onto the film, by amounts and in cells that can differ between members. An alloy is one ordered arrangement. A stack with an electrode of pure Fe, Co or Ni has collinear spin, and any other has no spin, even if it's magnetic. A barrier is the distance from the Fermi level to the film's band edge, extrapolated to its outermost cations along the straight line of the electrostatic potential at its middle's atoms, whose slope is the field. In a polar (001) fluorite that line is fitted with a tail from each face, which falls to 31% a plane, so its field is the one that the middle would have without the faces' distortions. These ideal interfaces miss our marks against measured ones, which are rough, oxidised and full of defects. Our 52 barriers with HSE06's edges are a mean of 0.6 eV (28%) off, counting three that we couldn't calculate as wholly wrong, and their changes between electrodes 0.47 eV (94%), with 71% of signs right. In GaN the Fermi level always came out too near the valence band, by up to 1.2 eV. In our own tests, HSE06 in the whole stack differed from its edges alone by a mean of 0.15 eV, and by up to 0.7 (25%). An electrode twice as thick moved two stacks' barriers by up to 0.07 eV (3%), and Quantum ESPRESSO matched VASP's PBEsol barriers to a mean of 0.01 eV (under 1%). Faces of nearly the same energy can have very different barriers, and the search can miss a lower one. Between HfO₂, Hf₀.₅Zr₀.₅O₂ and ZrO₂ on one electrode, beyond the usual shift between those films, 30% of the barriers differed by over 0.25 eV (14% of their mean), and the worst by 2.5 eV, which can reverse the change on switching. So such a difference may come from the face that was found, and not from the film or electrode."]}, {"quantity": "the electron barrier at the top electrode, with the polarisation pointing away from it, with HSE06's band edges, in eV", "methods_and_checks": ["Each is a shorted, periodic stack at 0 K, relaxed in r²SCAN+rVV10 in VASP from one domain, with interfaces that the learned potential PET-MAD proposed. The other methods are single points on that structure. The electrodes are strained onto the film, by amounts and in cells that can differ between members. An alloy is one ordered arrangement. A stack with an electrode of pure Fe, Co or Ni has collinear spin, and any other has no spin, even if it's magnetic. A barrier is the distance from the Fermi level to the film's band edge, extrapolated to its outermost cations along the straight line of the electrostatic potential at its middle's atoms, whose slope is the field. In a polar (001) fluorite that line is fitted with a tail from each face, which falls to 31% a plane, so its field is the one that the middle would have without the faces' distortions. The values with HSE06's edges are r²SCAN+rVV10's, moved by HSE06's shift of the edge in the film's bulk, so for one bulk their changes are r²SCAN+rVV10's own. These ideal interfaces miss our marks against measured ones, which are rough, oxidised and full of defects. Our 52 barriers with HSE06's edges are a mean of 0.6 eV (28%) off, counting three that we couldn't calculate as wholly wrong, and their changes between electrodes 0.47 eV (94%), with 71% of signs right. In GaN the Fermi level always came out too near the valence band, by up to 1.2 eV. In our own tests, HSE06 in the whole stack differed from its edges alone by a mean of 0.15 eV, and by up to 0.7 (25%). An electrode twice as thick moved two stacks' barriers by up to 0.07 eV (3%), and Quantum ESPRESSO matched VASP's PBEsol barriers to a mean of 0.01 eV (under 1%). Faces of nearly the same energy can have very different barriers, and the search can miss a lower one. Between HfO₂, Hf₀.₅Zr₀.₅O₂ and ZrO₂ on one electrode, beyond the usual shift between those films, 30% of the barriers differed by over 0.25 eV (14% of their mean), and the worst by 2.5 eV, which can reverse the change on switching. So such a difference may come from the face that was found, and not from the film or electrode."], "members": [{"member": "BaTiO₃", "note": "Its cell has 15 Å², with an electrode strained by up to 0%. It has doubts on the k-mesh. ", "HSE06's edges on r²SCAN+rVV10's line-up": 0.82}, {"member": "PbTiO₃", "note": "Its cell has 15 Å², with an electrode strained by up to 2%.", "HSE06's edges on r²SCAN+rVV10's line-up": 1.57}]}, {"quantity": "the electron barrier at the top electrode, with the polarisation pointing away from it, in eV", "methods_and_checks": ["Each is a shorted, periodic stack at 0 K, relaxed in r²SCAN+rVV10 in VASP from one domain, with interfaces that the learned potential PET-MAD proposed. The other methods are single points on that structure. The electrodes are strained onto the film, by amounts and in cells that can differ between members. An alloy is one ordered arrangement. A stack with an electrode of pure Fe, Co or Ni has collinear spin, and any other has no spin, even if it's magnetic. A barrier is the distance from the Fermi level to the film's band edge, extrapolated to its outermost cations along the straight line of the electrostatic potential at its middle's atoms, whose slope is the field. In a polar (001) fluorite that line is fitted with a tail from each face, which falls to 31% a plane, so its field is the one that the middle would have without the faces' distortions. These ideal interfaces miss our marks against measured ones, which are rough, oxidised and full of defects. Our 52 barriers with HSE06's edges are a mean of 0.6 eV (28%) off, counting three that we couldn't calculate as wholly wrong, and their changes between electrodes 0.47 eV (94%), with 71% of signs right. In GaN the Fermi level always came out too near the valence band, by up to 1.2 eV. In our own tests, HSE06 in the whole stack differed from its edges alone by a mean of 0.15 eV, and by up to 0.7 (25%). An electrode twice as thick moved two stacks' barriers by up to 0.07 eV (3%), and Quantum ESPRESSO matched VASP's PBEsol barriers to a mean of 0.01 eV (under 1%). Faces of nearly the same energy can have very different barriers, and the search can miss a lower one. Between HfO₂, Hf₀.₅Zr₀.₅O₂ and ZrO₂ on one electrode, beyond the usual shift between those films, 30% of the barriers differed by over 0.25 eV (14% of their mean), and the worst by 2.5 eV, which can reverse the change on switching. So such a difference may come from the face that was found, and not from the film or electrode."], "members": [{"member": "BaTiO₃", "note": "Its cell has 15 Å², with an electrode strained by up to 0%. It has doubts on the k-mesh. ", "r²SCAN+rVV10": 0.42, "PBEsol": 0.31, "LDA": 0.29, "RPBE": 0.34, "TASK": 0.56}, {"member": "PbTiO₃", "note": "Its cell has 15 Å², with an electrode strained by up to 2%.", "r²SCAN+rVV10": 1.03, "PBEsol": 0.8, "LDA": 0.75, "RPBE": 0.85, "TASK": 1.27}], "agreement": {"margin": 0.05, "all methods": {"on_each_member's_sign": {"agree": 2, "disagree": 0}, "on_each_pair's_order": {"agree": 1, "disagree": 0}}, "PBEsol against r²SCAN+rVV10": {"on_each_member's_sign": {"agree": 2, "disagree": 0}, "on_each_pair's_order": {"agree": 1, "disagree": 0}, "mean_difference": -0.17, "mean_absolute_difference_as_percent_of_the_mean_size": 23.4, "mean_absolute_difference_in_changes_between_members_as_percent_of_their_mean_size": 19.7}, "LDA against r²SCAN+rVV10": {"on_each_member's_sign": {"agree": 2, "disagree": 0}, "on_each_pair's_order": {"agree": 1, "disagree": 0}, "mean_difference": -0.205, "mean_absolute_difference_as_percent_of_the_mean_size": 28.3, "mean_absolute_difference_in_changes_between_members_as_percent_of_their_mean_size": 24.6}, "RPBE against r²SCAN+rVV10": {"on_each_member's_sign": {"agree": 2, "disagree": 0}, "on_each_pair's_order": {"agree": 1, "disagree": 0}, "mean_difference": -0.13, "mean_absolute_difference_as_percent_of_the_mean_size": 17.9, "mean_absolute_difference_in_changes_between_members_as_percent_of_their_mean_size": 16.4}, "TASK against r²SCAN+rVV10": {"on_each_member's_sign": {"agree": 2, "disagree": 0}, "on_each_pair's_order": {"agree": 1, "disagree": 0}, "mean_difference": 0.19, "mean_absolute_difference_as_percent_of_the_mean_size": 26.2, "mean_absolute_difference_in_changes_between_members_as_percent_of_their_mean_size": 16.4}}}, {"quantity": "the upward polarisation in the film's middle, as a share of the bulk's at the same strain, after relaxing from the upward state", "methods_and_checks": ["Each is a shorted, periodic stack at 0 K, relaxed in r²SCAN+rVV10 in VASP from one domain, with interfaces that the learned potential PET-MAD proposed. The other methods are single points on that structure. The electrodes are strained onto the film, by amounts and in cells that can differ between members. An alloy is one ordered arrangement. A stack with an electrode of pure Fe, Co or Ni has collinear spin, and any other has no spin, even if it's magnetic. The barriers' changes on switching also miss our mark. Eight are a mean of 0.7 eV (130%) from measured ones, which is worse than guessing no change. SrRuO₃'s screening length on BaTiO₃ is 2.1 and 3.4 times two measured ones. An electrode twice as thick moved two stacks' changes by 0.05 eV (14 and 10%). Faces of nearly the same energy can have very different barriers, and the search can miss a lower one. Between HfO₂, Hf₀.₅Zr₀.₅O₂ and ZrO₂ on one electrode, beyond the usual shift between those films, 30% of the barriers differed by over 0.25 eV (14% of their mean), and the worst by 2.5 eV, which can reverse the change on switching. So such a difference may come from the face that was found, and not from the film or electrode."], "members": [{"member": "BaTiO₃", "note": "Its cell has 15 Å², with an electrode strained by up to 0%. It has doubts on the k-mesh. ", "r²SCAN+rVV10": 0.82}, {"member": "PbTiO₃", "note": "Its cell has 15 Å², with an electrode strained by up to 2%.", "r²SCAN+rVV10": 1.0}]}, {"quantity": "the top electrode's electron barrier with the polarisation pointing away from it, less that with it pointing towards it, in eV", "methods_and_checks": ["Each is a shorted, periodic stack at 0 K, relaxed in r²SCAN+rVV10 in VASP from one domain, with interfaces that the learned potential PET-MAD proposed. The other methods are single points on that structure. The electrodes are strained onto the film, by amounts and in cells that can differ between members. An alloy is one ordered arrangement. A stack with an electrode of pure Fe, Co or Ni has collinear spin, and any other has no spin, even if it's magnetic. A barrier is the distance from the Fermi level to the film's band edge, extrapolated to its outermost cations along the straight line of the electrostatic potential at its middle's atoms, whose slope is the field. In a polar (001) fluorite that line is fitted with a tail from each face, which falls to 31% a plane, so its field is the one that the middle would have without the faces' distortions. A cubic electrode on a perovskite starts from one registry in both polarities, and otherwise each polarity has its own lowest interfaces. A change in their bonding can outweigh the imperfect screening, and reverse the sign. The barriers' changes on switching also miss our mark. Eight are a mean of 0.7 eV (130%) from measured ones, which is worse than guessing no change. SrRuO₃'s screening length on BaTiO₃ is 2.1 and 3.4 times two measured ones. An electrode twice as thick moved two stacks' changes by 0.05 eV (14 and 10%). Faces of nearly the same energy can have very different barriers, and the search can miss a lower one. Between HfO₂, Hf₀.₅Zr₀.₅O₂ and ZrO₂ on one electrode, beyond the usual shift between those films, 30% of the barriers differed by over 0.25 eV (14% of their mean), and the worst by 2.5 eV, which can reverse the change on switching. So such a difference may come from the face that was found, and not from the film or electrode."]}, {"quantity": "the top electrode's effective screening length, in Å", "methods_and_checks": ["Each is a shorted, periodic stack at 0 K, relaxed in r²SCAN+rVV10 in VASP from one domain, with interfaces that the learned potential PET-MAD proposed. The other methods are single points on that structure. The electrodes are strained onto the film, by amounts and in cells that can differ between members. An alloy is one ordered arrangement. A stack with an electrode of pure Fe, Co or Ni has collinear spin, and any other has no spin, even if it's magnetic. A barrier is the distance from the Fermi level to the film's band edge, extrapolated to its outermost cations along the straight line of the electrostatic potential at its middle's atoms, whose slope is the field. In a polar (001) fluorite that line is fitted with a tail from each face, which falls to 31% a plane, so its field is the one that the middle would have without the faces' distortions. The effective screening length is ε₀ times the barrier's change on switching, over the displacement field's. A cubic electrode on a perovskite starts from one registry in both polarities, and otherwise each polarity has its own lowest interfaces. A change in their bonding can outweigh the imperfect screening, and reverse the sign. The barriers' changes on switching also miss our mark. Eight are a mean of 0.7 eV (130%) from measured ones, which is worse than guessing no change. SrRuO₃'s screening length on BaTiO₃ is 2.1 and 3.4 times two measured ones. An electrode twice as thick moved two stacks' changes by 0.05 eV (14 and 10%). Faces of nearly the same energy can have very different barriers, and the search can miss a lower one. Between HfO₂, Hf₀.₅Zr₀.₅O₂ and ZrO₂ on one electrode, beyond the usual shift between those films, 30% of the barriers differed by over 0.25 eV (14% of their mean), and the worst by 2.5 eV, which can reverse the change on switching. So such a difference may come from the face that was found, and not from the film or electrode."]}, {"quantity": "the field along the polarisation, in MV/cm", "methods_and_checks": ["Each is a shorted, periodic stack at 0 K, relaxed in r²SCAN+rVV10 in VASP from one domain, with interfaces that the learned potential PET-MAD proposed. The other methods are single points on that structure. The electrodes are strained onto the film, by amounts and in cells that can differ between members. An alloy is one ordered arrangement. A stack with an electrode of pure Fe, Co or Ni has collinear spin, and any other has no spin, even if it's magnetic. A barrier is the distance from the Fermi level to the film's band edge, extrapolated to its outermost cations along the straight line of the electrostatic potential at its middle's atoms, whose slope is the field. In a polar (001) fluorite that line is fitted with a tail from each face, which falls to 31% a plane, so its field is the one that the middle would have without the faces' distortions. A cubic electrode on a perovskite starts from one registry in both polarities, and otherwise each polarity has its own lowest interfaces. A change in their bonding can outweigh the imperfect screening, and reverse the sign. The barriers' changes on switching also miss our mark. Eight are a mean of 0.7 eV (130%) from measured ones, which is worse than guessing no change. SrRuO₃'s screening length on BaTiO₃ is 2.1 and 3.4 times two measured ones. An electrode twice as thick moved two stacks' changes by 0.05 eV (14 and 10%). Faces of nearly the same energy can have very different barriers, and the search can miss a lower one. Between HfO₂, Hf₀.₅Zr₀.₅O₂ and ZrO₂ on one electrode, beyond the usual shift between those films, 30% of the barriers differed by over 0.25 eV (14% of their mean), and the worst by 2.5 eV, which can reverse the change on switching. So such a difference may come from the face that was found, and not from the film or electrode."]}]}